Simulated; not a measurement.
{"formula": "NaSbSe2", "space_group": "C2/c", "property": "band gap", "method": {"name": "HSE06, without phonons or spin–orbit coupling, but for the values that name the coupling", "program": "dft", "known_error": "In our tests on 27 semiconductors to which it gave under 1 eV, HSE06 missed the measured gap by 0.2 eV on average."}, "notes": ["HSE06's band edges were sought on its k-mesh, at points where the ground state's bands lie at or near their edges, and where its own levels pointed to a narrower gap. So a place that symmetry doesn't fix is usually taken from those bands, and is only rough.", "The change that spin–orbit coupling makes to the gap is from HSE06 made self-consistent with it.", "Coordinates of k are in the reciprocal axes of the conventional cell."], "caution": "The crystal's structure or ground state is in some doubt; see the notes after the results.", "values": {"band_gap_eV": 0.84, "gap_type": "indirect", "valence_top_at": "zone-boundary point k = (0, 1, 0)", "conduction_bottom_at": "near k = (0.98, 0.01, −0.55)", "least_direct_gap_eV": 0.9, "least_direct_gap_at": "zone-boundary point k = (0, 1, 0)", "band_gap_with_spin_orbit_eV": 0.8, "gap_type_with_spin_orbit": "direct, or nearly so", "least_direct_gap_with_spin_orbit_eV": 0.8}, "measured": ["Measured on NaSbSe2 (Fm-3m): band gap 1.3 eV (298 K, approximate)."], "structure": {"cell": {"a": 8.36, "b": 8.52, "c": 7.147, "beta": 123.85}, "sites": [["Na", "4e", 0, 0.136, 0.25], ["Sb", "4e", 0, 0.6003, 0.25], ["Se", "8f", 0.2311, 0.4018, 0.2384]], "relaxed_in": "r²SCAN+rVV10", "starting_structure": "a calculated one from the Alexandria database"}, "ground_state": {"method": "r²SCAN+rVV10", "program": "dft", "energy_above_hull_meV_per_atom": 0, "band_gap_eV": 0.56, "band_gap_with_spin_orbit_eV": 0.53, "magnetic_order": "none"}, "notes_on_the_results": {"notes": ["The remaining notes are on the crystal's structure and ground state.", "Learned potentials relaxed some other structures of this formula and put them higher, and DFT didn't calculate them, so one may still be lower."]}, "run_times": {"this_property": ["HSE06 single point with band energies, 2 runs (8 atoms): 11 s (16 k-points, bands at 2 k-points) and 12 s (75 k-points, bands at 5 k-points) on 16 vCPUs.", "HSE06+SOC single point with band energies (8 atoms, 16 k-points, bands at 2 k-points): 65 s on 16 vCPUs (Intel Xeon).", "Together these used 23 vCPU-minutes."]}}